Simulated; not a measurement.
{"formula": "Y6Co2Zn", "space_group": "Immm", "property": "surface energy and work function", "of": {"face": "(1 0 0)", "termination": "Y, with Y at 0.12 Å and Y2Co2Zn at 2.02 Å beneath it as cut"}, "method": {"name": "r²SCAN on a slab", "program": "dft", "known_error": "In our r²SCAN tests on four faces of Fe and Ni, work functions were 0.25 to 1.0 eV too low, and Fe's mean surface energy matched measurement; other magnets' are untested."}, "notes": ["The slab was started in the crystal's magnetic order, and no other was tried at the face.", "The surface stress is rough: in our test on one face of a metal, it went from 0.8 to 1.9 N/m with the mesh and the thickness.", "The moments are sizes, for each element's outermost atoms, however deep those lie. Each is within a sphere whose radius is about 0.4 of its atom's shortest bond, so a change in that bond at the face changes the value by that alone.", "The cut breaks 25.2 Y–Y (3.51 to 3.62 Å), 8.4 Y–Zn (3.20 to 3.32 Å) and 4.2 Y–Co (3.29 Å) bonds per nm², for the two new faces together.", "The slab is bare and stoichiometric. A learned potential (PET-OMat) chose its cut and starting positions, from which r²SCAN relaxed it. A reconstruction may have been missed, and no other thickness was tried.", "The remaining notes are on the crystal's structure and ground state.", "r²SCAN puts the magnetic metals Cr, Fe and Co too low in energy beside many of their compounds, so one that has been made can seem unstable, most of all where that element is among its competing phases.", "r²SCAN can give a metal moments that are too large, or that the real one lacks, and can choose the wrong order."], "caution": "The crystal's structure or ground state is in some doubt; see the notes after the results.", "values": {"surface_energy_J_per_m2": 1.03, "work_function_eV": 2.92, "tensile_surface_stress_averaged_over_directions_N_per_m": 0.2, "outer_atoms_move_out_from_slab_middle_A": {"Y": -0.45}, "moment_within_spheres_of_topmost_atoms_μB": {"Co": 0.93}, "their_moment_within_spheres_in_the_crystal_μB": {"Co": 1.17}}, "structure": {"cell": {"a": 9.391, "b": 9.601, "c": 9.925}, "sites": [["Y", "8l", 0, 0.2986, 0.2279], ["Y", "8m", 0.2019, 0, 0.1802], ["Y", "8n", 0.285, 0.3177, 0], ["Co", "4g", 0, 0.1184, 0], ["Co", "4i", 0, 0, 0.3911], ["Zn", "2b", 0, 0.5, 0.5], ["Zn", "2d", 0.5, 0, 0.5]], "relaxed_in": "r²SCAN", "starting_structure": "a calculated one from the Open Quantum Materials Database", "slab": {"atoms": 72, "thickness_A": 18.8, "surface_cell": {"a": 9.6, "b": 9.93, "gamma": 90.0}}}, "ground_state": {"method": "r²SCAN", "program": "dft", "energy_above_hull_meV_per_atom": 20, "magnetic_order": "antiferromagnetic", "kind_of_order_is_decided_in_this_method": false}, "notes_on_the_results": {"notes": ["The remaining notes are on the crystal's structure and ground state.", "The magnetic order is undecided, since the lowest states are too close to rank with confidence."]}, "run_times": {"this_property": ["The learned potential PET-OMat, first guess at the structure, which DFT may not use (36 atoms): 8 s on 4 vCPUs (Intel Xeon).", "The learned potential PET-OMat, screening and relaxations of candidate slabs, 4 runs: from 79 s (at most 96 atoms, 1 face) to 5.8 min (at most 112 atoms, 3 faces) on 16 vCPUs (AMD EPYC), summing to 12 min.", "r²SCAN relaxation in a fixed cell, 6 runs (72 atoms, spin-polarised, cell with vacuum): from 16 min (12 k-points, 7 steps) to 21 min (12 k-points, 6 steps) on 16 vCPUs (AMD EPYC), summing to 1.8 h.", "r²SCAN single point, 8 runs (spin-polarised): from 2.7 min (36 atoms, 240 k-points) to 17 min (72 atoms, 24 k-points, cell with vacuum) on 16 vCPUs (AMD EPYC), summing to 81 min.", "Together these used 54 vCPU-hours.", "These runs were for 5 cuts of its faces together."]}}